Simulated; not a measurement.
{"formula": "NaSm(SeO3)(SeO4)", "space_group": "P2_1/c", "property": "band gap", "method": {"name": "HSE06, without phonons or spin–orbit coupling", "program": "our DFT code", "known_error": "In our tests on crystals other than halides to which it gave 4 to 6 eV, HSE06 missed 14 measured band gaps by 0.4 eV on average, nearly always too narrow, and 28 edges of absorption by as much, either way."}, "notes": ["Real 4f levels can lie within the gap, and absorb light below it.", "Coordinates of k are in the reciprocal axes of the conventional cell.", "The remaining notes are on the crystal's structure and ground state.", "Sm is calculated as trivalent, with its 4f electrons held in the core, so their moment and levels are left out. Its PAW file is pslibrary's, regenerated with an added f projector that was set by agreement with VASP.", "Sm's empty 4f level may really lie below the conduction band, and narrow the gap."], "values": {"band_gap_eV": 5.42, "gap_type": "direct", "valence_top_at": "zone-boundary point k = (0.5, 0, 0)", "conduction_bottom_at": "zone-boundary point k = (0.5, 0, 0)", "least_direct_gap_eV": 5.42}, "structure": {"cell": {"a": 10.628, "b": 6.915, "c": 8.265, "beta": 91.28}, "sites": [["Na", "4e", 0.0634, 0.1263, 0.3113], ["Sm", "4e", 0.4164, 0.6522, 0.6948], ["Se", "4e", 0.1601, 0.644, 0.4584], ["Se", "4e", 0.328, 0.1723, 0.5539], ["O", "4e", 0.0568, 0.6812, 0.953], ["O", "4e", 0.1166, 0.0276, 0.834], ["O", "4e", 0.1875, 0.5661, 0.6455], ["O", "4e", 0.3051, 0.7224, 0.4221], ["O", "4e", 0.3419, 0.1174, 0.3577], ["O", "4e", 0.4082, 0.5025, 0.1607], ["O", "4e", 0.4478, 0.1581, 0.0652]], "relaxed_in": "r²SCAN", "starting_structure": "a measured one from the Crystallography Open Database"}, "ground_state": {"method": "r²SCAN", "program": "our DFT code", "energy_above_hull_meV_per_atom": 0, "band_gap_eV": 4.33, "magnetic_order_without_4f_moments": "none"}, "run_times": {"this_property": ["Our DFT code, HSE06 single point with band energies (44 atoms, 12 k-points, bands at 6 k-points): 12 min on 16 vCPUs (Intel Xeon)."]}}